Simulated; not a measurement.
{"material": "GaGeTe on In₂Se₃-oct", "family": "stacked monolayers of unlike semiconductors", "design": {"first": "In2Se3-oct", "second": "GaGeTe"}, "what": "The band offsets of one monolayer on another. The barrier for an electron is the second sheet's conduction edge less the first's, and for a hole the first's valence edge less the second's. Where a sheet's two faces are of different elements, the one named last faces the other sheet. A polar sheet's free structure may be given either way up. No sheet's stability was tested. Structures are Cartesian, in Å.", "method": "Each free sheet is relaxed in r²SCAN+rVV10 within its structure type, after a rough relaxation in PBEsol. Its band edges against the vacuum are HSE06's, with r²SCAN's shift by spin–orbit coupling. A slightly strained common cell, relaxed in r²SCAN+rVV10, adds the dipole that joining makes. It stands for a twisted or incommensurate stack, on which the spacing and binding depend. The sheets' mixing of states and screening of each other are left out, as are excitons, and an alloy is one ordered cell. All is in VASP, without spin polarisation.", "check_against_measurements": {"summary": "No barrier for electrons was scored against a measurement in this family. Five between dichalcogenides of Mo, W or Pt were missed by 0.07 eV on average (Baranowski 2017, Li 2021, Catanzaro 2023, Zhao 2024, Zhang 2025). The one that was found for another sheet, from MoS₂ into BN, is converted from two measurements for holes that disagree (Xing 2020, Huberich 2026), and the calculation is 1.3 eV under their mean. The barrier for holes failed its check, mostly through doubtful measurements that it missed by up to 2.8 eV, as from WSe₂ into SnS₂ (Zribi 2019). It was 0.4 to 0.5 eV too small into BN from three dichalcogenides (Ulstrup 2019, Sushko 2020, Magorrian 2022), and 0.4 too large from MoSe₂ into PbI₂ (Xiao 2020). From WS₂ into GaS it is 0.97 eV, against 0.58 for stoichiometric GaS and 0.92 for a sulphur-poor film (Lu 2021). The least change below is a guess from those misses. No binding energy was checked.", "properties": {"barrier for electrons": {"bar": "unchecked", "least_change_taken_as_resolved": "0.6 eV"}}, "failed": {"barrier for holes": "an error in a change of 1.12 eV, against a bar of 0.35 and 1.07 for predicting no change, mostly through three doubtful measurements among nine"}}, "caution": "Some of these results are doubtful; see the notes after them.", "first": {"name": "In2Se3-oct", "formula": "In2Se3", "structure_type": "the polar α form, whose octahedral In is nearer the other sheet for oct, and whose tetrahedral In for tet", "edges_against_the_facing_vacuum_eV": {"r2SCAN": {"valence": -6.705, "conduction": -5.499}, "HSE06": {"valence": -6.989, "conduction": -5.432}, "HSE06_with_spin_orbit_shift": {"valence": -6.934, "conduction": -5.43}}, "edges_in_this_cell's_zone": ["Γ", "Γ"], "gap_eV": 1.504, "least_direct_gap_eV": 1.504, "vacuum_rise_from_far_to_facing_side_eV": 1.433, "before_relaxing": {"symbols": ["Se", "In", "Se", "In", "Se"], "cell": [[4.0348, 0.0, 0.0], [-2.0174, 3.494239, 0.0], [0.0, 0.0, 20.217328]], "positions": [[0.0, 0.0, 7.0], [0.0, 2.329493, 8.199109], [0.0, 2.329493, 10.819109], [2.0174, 1.164746, 12.018218], [0.0, 0.0, 13.217328]]}, "relaxed": {"symbols": ["Se", "In", "Se", "In", "Se"], "cell": [[4.032916, 0.0, 0.0], [-2.016458, 3.492607, 0.0], [0.0, 0.0, 20.744168]], "positions": [[0.0, 0.0, 7.0], [-0.0, 2.328405, 8.237844], [-0.0, 2.328405, 10.748834], [2.016458, 1.164202, 12.42927], [0.0, 0.0, 13.744168]]}}, "second": {"name": "GaGeTe", "formula": "GaGeTe", "structure_type": "a honeycomb of Ge between two of GaTe", "edges_against_the_facing_vacuum_eV": {"r2SCAN": {"valence": -5.167, "conduction": -3.912}, "HSE06": {"valence": -5.391, "conduction": -3.722}, "HSE06_with_spin_orbit_shift": {"valence": -5.299, "conduction": -3.714}}, "edges_in_this_cell's_zone": ["0.07 Å⁻¹ from Γ", "Γ"], "gap_eV": 1.585, "least_direct_gap_eV": 1.588, "vacuum_rise_from_far_to_facing_side_eV": 0.0, "before_relaxing": {"symbols": ["Ga", "Ge", "Te", "Ge", "Ga", "Te"], "cell": [[4.131088, 0.0, 0.0], [-2.065544, 3.577627, 0.0], [0.0, 0.0, 22.272338]], "positions": [[0.0, 0.0, 14.005395], [0.0, 0.0, 11.530852], [0.0, 2.385085, 15.272338], [2.065544, 1.192542, 10.741486], [2.065544, 1.192542, 8.266943], [0.0, 2.385085, 7.0]]}, "relaxed": {"symbols": ["Ga", "Ge", "Te", "Ge", "Ga", "Te"], "cell": [[4.049257, 0.0, 0.0], [-2.024629, 3.50676, 0.0], [0.0, 0.0, 22.171237]], "positions": [[0.0, 0.0, 13.910005], [0.0, 0.0, 11.484491], [0.0, 2.33784, 15.171237], [2.024629, 1.16892, 10.686745], [2.024629, 1.16892, 8.261232], [0.0, 2.33784, 7.0]]}}, "alignment": "type II or III, which this method doesn't settle. In the free sheets the conduction edge of In₂Se₃-oct is 0.13 eV below the valence edge of GaGeTe, and with the dipole it is 0.49 eV above", "barriers_from_first_into_second_eV": {"electron": 1.092, "hole": -1.011}, "stack": {"principal_strains": [[0.002, 0.002], [-0.002, -0.002]], "spacing_A": 3.643, "rigid_binding_meV_per_A2": 13.53, "rise_of_second_sheet_by_the_dipole_eV": -0.624, "before_relaxing": {"symbols": ["Se", "In", "Se", "In", "Se", "Se", "In", "Se", "In", "Se", "Se", "In", "Se", "In", "Se", "Se", "In", "Se", "In", "Se", "Se", "In", "Se", "In", "Se", "Se", "In", "Se", "In", "Se", "Se", "In", "Se", "In", "Se", "Ga", "Ge", "Te", "Ge", "Ga", "Te", "Ga", "Ge", "Te", "Ge", "Ga", "Te", "Ga", "Ge", "Te", "Ge", "Ga", "Te", "Ga", "Ge", "Te", "Ge", "Ga", "Te", "Ga", "Ge", "Te", "Ge", "Ga", "Te", "Ga", "Ge", "Te", "Ge", "Ga", "Te", "Ga", "Ge", "Te", "Ge", "Ga", "Te"], "cell": [[10.691731, 0.0, 0.0], [-5.345867, 9.259312, 0.0], [0.0, 0.0, 32.344405]], "positions": [[6.873255, 1.322759, 7.0], [4.58217, 0.881839, 8.237844], [4.58217, 0.881839, 10.748834], [5.345865, 3.086437, 12.42927], [6.873255, 1.322759, 13.744168], [6.10956, 5.291035, 7.0], [3.818474, 4.850116, 8.237844], [3.818474, 4.850116, 10.748834], [4.58217, 7.054714, 12.42927], [6.10956, 5.291035, 13.744168], [3.05478, 2.645518, 7.0], [0.763694, 2.204598, 8.237844], [0.763694, 2.204598, 10.748834], [1.52739, 4.409196, 12.42927], [3.05478, 2.645518, 13.744168], [0.0, 0.0, 7.0], [3.054779, 8.818392, 8.237844], [3.054779, 8.818392, 10.748834], [9.164341, 1.763678, 12.42927], [0.0, 0.0, 13.744168], [2.291084, 6.613794, 7.0], [-1e-06, 6.172874, 8.237844], [-1e-06, 6.172874, 10.748834], [0.763694, 8.377473, 12.42927], [2.291084, 6.613794, 13.744168], [-0.763696, 3.968276, 7.0], [7.63695, 3.527357, 8.237844], [7.63695, 3.527357, 10.748834], [-2.291086, 5.731955, 12.42927], [-0.763696, 3.968276, 13.744168], [-1.527391, 7.936553, 7.0], [-3.818477, 7.495633, 8.237844], [-3.818477, 7.495633, 10.748834], [2.291085, 0.44092, 12.42927], [-1.527391, 7.936553, 13.744168], [1.837389, 8.106553, 18.4344], [1.837389, 8.106553, 20.859914], [2.601084, 5.901955, 17.173168], [0.309998, 6.342874, 21.65766], [0.309998, 6.342874, 24.083173], [2.601084, 5.901955, 25.344405], [4.89217, 5.461035, 18.4344], [4.89217, 5.461035, 20.859914], [5.655865, 3.256437, 17.173168], [3.364779, 3.697357, 21.65766], [3.364779, 3.697357, 24.083173], [5.655865, 3.256437, 25.344405], [7.94695, 2.815518, 18.4344], [7.94695, 2.815518, 20.859914], [8.710645, 0.610919, 17.173168], [6.41956, 1.051839, 21.65766], [6.41956, 1.051839, 24.083173], [8.710645, 0.610919, 25.344405], [-1.981086, 6.783794, 18.4344], [-1.981086, 6.783794, 20.859914], [-1.217391, 4.579196, 17.173168], [7.183254, 5.020115, 21.65766], [7.183254, 5.020115, 24.083173], [-1.217391, 4.579196, 25.344405], [1.073695, 4.138276, 18.4344], [1.073695, 4.138276, 20.859914], [1.83739, 1.933678, 17.173168], [-0.453696, 2.374598, 21.65766], [-0.453696, 2.374598, 24.083173], [1.83739, 1.933678, 25.344405], [4.128475, 1.492759, 18.4344], [4.128475, 1.492759, 20.859914], [-0.453697, 8.547472, 17.173168], [-2.744782, 8.988392, 21.65766], [-2.744782, 8.988392, 24.083173], [-0.453697, 8.547472, 25.344405], [0.31, 0.17, 18.4344], [0.31, 0.17, 20.859914], [6.419559, 7.224714, 17.173168], [4.128474, 7.665633, 21.65766], [4.128474, 7.665633, 24.083173], [6.419559, 7.224714, 25.344405]]}, "relaxed": {"symbols": ["Se", "In", "Se", "In", "Se", "Se", "In", "Se", "In", "Se", "Se", "In", "Se", "In", "Se", "Se", "In", "Se", "In", "Se", "Se", "In", "Se", "In", "Se", "Se", "In", "Se", "In", "Se", "Se", "In", "Se", "In", "Se", "Ga", "Ge", "Te", "Ge", "Ga", "Te", "Ga", "Ge", "Te", "Ge", "Ga", "Te", "Ga", "Ge", "Te", "Ge", "Ga", "Te", "Ga", "Ge", "Te", "Ge", "Ga", "Te", "Ga", "Ge", "Te", "Ge", "Ga", "Te", "Ga", "Ge", "Te", "Ge", "Ga", "Te", "Ga", "Ge", "Te", "Ge", "Ga", "Te"], "cell": [[10.691731, 0.0, 0.0], [-5.345867, 9.259312, 0.0], [0.0, 0.0, 32.564952]], "positions": [[6.872638, 1.32314, 7.001484], [4.58167, 0.881716, 8.233319], [4.58174, 0.881622, 10.752659], [5.346687, 3.086927, 12.426495], [6.87075, 1.323436, 13.749959], [6.109463, 5.29124, 7.001126], [3.818119, 4.851513, 8.233621], [3.818031, 4.850794, 10.751667], [4.584563, 7.05605, 12.424026], [6.108518, 5.290217, 13.749165], [3.055259, 2.646374, 7.001173], [0.76436, 2.203988, 8.233355], [0.763744, 2.204461, 10.750491], [1.5286, 4.408397, 12.420819], [3.061785, 2.649918, 13.743933], [-0.000384, 0.000545, 7.0], [3.055752, 8.819798, 8.233649], [3.055164, 8.818872, 10.751057], [9.16361, 1.760824, 12.424383], [0.001812, 0.001034, 13.750923], [2.290737, 6.615042, 7.001097], [-0.000865, 6.173361, 8.233958], [-0.000367, 6.173119, 10.750352], [0.762549, 8.38003, 12.423187], [2.286071, 6.623402, 13.730789], [-0.763885, 3.967902, 7.001317], [7.636677, 3.527724, 8.233414], [7.636759, 3.527985, 10.752562], [-2.293219, 5.732738, 12.422829], [-0.757642, 3.961149, 13.730367], [-1.52852, 7.937194, 7.000914], [-3.820076, 7.496464, 8.233532], [-3.819137, 7.496118, 10.750344], [2.289283, 0.441365, 12.424681], [-1.535255, 7.930979, 13.741016], [1.83262, 8.107533, 18.646208], [1.841471, 8.10472, 21.074196], [2.60299, 5.89441, 17.397548], [0.310854, 6.340925, 21.872596], [0.313617, 6.344352, 24.299089], [2.601772, 5.902486, 25.564952], [4.889986, 5.458693, 18.645633], [4.89601, 5.459994, 21.073876], [5.65274, 3.25606, 17.376736], [3.36583, 3.695542, 21.872824], [3.368184, 3.698992, 24.299097], [5.656747, 3.257084, 25.56453], [7.938848, 2.812665, 18.644429], [7.949677, 2.814082, 21.073871], [8.711459, 0.610327, 17.378666], [6.420524, 1.049626, 21.87281], [6.42304, 1.05322, 24.299104], [8.711417, 0.611401, 25.564769], [-1.987934, 6.785179, 18.646821], [-1.978637, 6.78432, 21.074245], [-1.223854, 4.586871, 17.397948], [7.184447, 5.018373, 21.873141], [7.187125, 5.021712, 24.299122], [-1.216347, 4.579898, 25.56493], [1.068512, 4.135465, 18.647832], [1.075878, 4.136271, 21.074776], [1.828865, 1.929411, 17.38424], [-0.452648, 2.372011, 21.873282], [-0.450285, 2.376183, 24.299145], [1.838109, 1.934536, 25.564894], [4.123707, 1.493477, 18.644386], [4.130541, 1.49148, 21.073796], [-0.448361, 8.550548, 17.387193], [-2.744287, 8.986525, 21.873801], [-2.741243, 8.990151, 24.299142], [-0.452846, 8.547957, 25.564774], [0.303793, 0.168362, 18.645561], [0.312492, 0.168054, 21.073564], [6.418831, 7.227986, 17.377876], [4.129907, 7.663536, 21.87376], [4.13202, 7.66692, 24.29916], [6.42053, 7.225311, 25.564776]]}}, "notes_on_the_results": {"warnings": ["Whatever its alignment is said to be, the junction has next to no gap, by HSE06's or r²SCAN's edges or at the k-points of the strained stack. Electrons can then cross between the sheets, which the stack's coarse k-mesh counts badly, so the dipole, the barriers and the type of alignment are unreliable."]}, "run_times": ["r²SCAN+rVV10 relaxation of a free sheet in VASP, on 8×8 k-points, 2 runs (5 to 6 atoms): 556 to 721 s each on 16 vCPUs (AMD EPYC).", "r²SCAN and HSE06 bands of a free sheet in VASP, on 12×12 k-points, 2 runs (5 to 6 atoms): 525 to 1,013 s each on 16 vCPUs (AMD EPYC, Intel Xeon).", "r²SCAN bands of a free sheet with spin–orbit coupling in VASP, on 24×24 k-points, 2 runs (5 to 6 atoms): 362 to 746 s each on 16 vCPUs (AMD EPYC).", "r²SCAN+rVV10 search for the stack's spacing in VASP, on 2×2 k-points (77 atoms): 3,290 s on 60 vCPUs (Intel Xeon).", "r²SCAN+rVV10 relaxation of the stack in VASP, on 2×2 k-points (77 atoms): 2,415 s on 60 vCPUs (AMD EPYC).", "r²SCAN+rVV10 energy and dipole of the stack in VASP, on 2×2 k-points (77 atoms): 492 s on 60 vCPUs (Intel Xeon).", "r²SCAN+rVV10 energy and dipole of the stack's lower sheet in VASP, on 2×2 k-points (35 atoms): 455 s on 60 vCPUs (AMD EPYC).", "r²SCAN+rVV10 energy and dipole of the stack's upper sheet in VASP, on 2×2 k-points (42 atoms): 1,205 s on 60 vCPUs (Intel Xeon)."]}